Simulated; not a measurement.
{"formula": "C13H11BrN2O3S", "space_group": "P2_1", "property": "relaxed structure and formation energy", "method": {"name": "r²SCAN+rVV10", "program": "dft", "known_error": "On molecular and organic crystals with hydrogen in our tests, none with a Hubbard U, it put 14 formation energies 0.1 eV per atom below their measured enthalpies, and made volumes 5% too small, on average. Its competing phases and elements may have used any of our builds. Put on one zero, their energies agreed within 0.13 meV per atom in nine of ten, but about one magnetic run in fifty ended in another state."}, "notes": ["The hull is built from a list of measured and predicted phases of these elements, in the same method. Most of those were relaxed by a learned potential and then loosely by DFT, which in a few left the potential's cell as it was.", "The formation energy leaves out zero-point energy, which matters with so much hydrogen, and in our tests those of compounds rich in N–H bonds lay 0.06 to 0.19 eV per atom below their measured enthalpies.", "The cohesive energy is relative to free atoms, and not to free molecules.", "An organic compound can lie far above the hull and still keep, since its bonds change only over high barriers.", "The groups are judged by their atoms' distances, and leave out bonds to metals.", "A label such as C1 counts that element's sites, in the structure's order.", "The formation energy is relative to graphite, H₂ molecules, O₂ molecules, N₂ molecules, orthorhombic S₈ and solid Br₂.", "Our list of phases has no other structure of this formula, so none was compared.", "In a crystal of molecules, the gap in r²SCAN+rVV10 was typically 35 to 45% narrower than by G₀W₀ in our tests."], "values": {"formation_energy_eV_per_atom": -0.177, "energy_above_hull_meV_per_atom": 279, "cohesive_energy_eV_per_atom": 4.97, "band_gap_eV": 2.29, "gap_is_direct": true, "least_direct_gap_eV": 2.29, "density_g_per_cm3": 1.87, "volume_Å3_per_atom": 10.18, "magnetic_order": "none", "covalent_groups_of_non_metals_per_formula_unit": {"C13H11BrN2O3S": 1}, "dimensions_of_bonding": 0, "is_polar": true, "nearest_neighbours_Å": {"H–N": 1.02, "H–O": 1.02, "C–H": 1.08, "C–N": 1.29, "C–O": 1.34, "C–C": 1.38, "O–S": 1.44, "C–Br": 1.9}, "neighbours": {"C1": "3 C (1 at 1.40, 1 at 1.42 and 1 at 1.44 Å)", "C2": "1 N at 1.40 Å and 2 C at 1.40 Å", "C3, C6, C7, C8, C11, C12 and C13": "1 H at 1.08 Å and 2 C at 1.38 to 1.40 Å (C–C–C 119 to 121°)", "C4": "1 H at 1.09 Å, 1 N at 1.29 Å and 1 C at 1.44 Å (N–C–C 121°)", "C5": "2 C at 1.38 and 1.39 Å (121° apart) and 1 Br at 1.90 Å", "C9": "2 C at 1.39 Å (121° apart) and 1 S at 1.76 Å", "C10": "1 O at 1.34 Å and 2 C at 1.40 and 1.42 Å", "H1, H2, H3, H5, H6, H8, H9 and H11": "1 C at 1.08 to 1.09 Å", "H4": "1 N at 1.02 Å, facing 1 O at 1.95 Å (N–H···O 157°)", "H7": "1 O at 1.02 Å, facing 1 N at 1.61 Å (O–H···N 151°)", "H10": "1 N at 1.02 Å, facing 1 O at 2.42 Å (N–H···O 139°)", "O1 and O3": "1 S at 1.44 Å", "O2": "1 H at 1.02 Å and 1 C at 1.34 Å", "N1": "2 C at 1.29 and 1.40 Å (121° apart)", "N2": "2 H at 1.02 Å (112° apart) and 1 S at 1.62 Å", "S": "2 O at 1.44 Å (119° apart), 1 N at 1.62 Å and 1 C at 1.76 Å", "Br": "1 C at 1.90 Å"}, "lowest_mixture_of_other_formulas": [{"formula": "C", "share_of_atoms": 0.419}, {"formula": "NH4Br", "space_group": "P-43m", "share_of_atoms": 0.194, "formation_energy_eV_per_atom": -0.6, "structure_is_from": "the Materials Project"}, {"formula": "(NH4)2SO4", "space_group": "Pna2_1", "share_of_atoms": 0.181, "formation_energy_eV_per_atom": -0.92, "structure_is_from": "the Materials Project"}, {"formula": "H2O", "space_group": "R-3", "share_of_atoms": 0.145, "formation_energy_eV_per_atom": -1.067, "structure_is_from": "the Materials Project"}, {"formula": "(NH4)2S5", "space_group": "P2_1/c", "share_of_atoms": 0.06, "formation_energy_eV_per_atom": -0.3, "structure_is_from": "the Materials Project"}], "energy_above_that_mixture_meV_per_atom": 279}, "structure": {"cell": {"a": 6.07, "b": 4.454, "c": 23.4, "beta": 93.93}, "sites": [["C", "2a", -0.0035, 0, 0.1686], ["C", "2a", 0.029, 0.9624, 0.7129], ["C", "2a", 0.0505, 0.2004, 0.3767], ["C", "2a", 0.0835, 0.2862, 0.7918], ["C", "2a", 0.077, 0.8348, 0.9112], ["C", "2a", 0.1167, 0.3889, 0.334], ["C", "2a", 0.1405, 0.437, 0.0938], ["C", "2a", 0.1499, 0.6207, 0.8744], ["C", "2a", 0.1622, 0.5821, 0.6278], ["C", "2a", 0.2188, 0.0988, 0.1734], ["C", "2a", 0.24, 0.8332, 0.7177], ["C", "2a", 0.2866, 0.3202, 0.1361], ["C", "2a", 0.3062, 0.6444, 0.6752], ["H", "2a", 0.1612, 0.1494, 0.4137], ["H", "2a", 0.1947, 0.6077, 0.0649], ["H", "2a", 0.2609, 0.2418, 0.7956], ["H", "2a", 0.2044, 0.6923, 0.4995], ["H", "2a", 0.2793, 0.4902, 0.3376], ["H", "2a", 0.3184, 0.5396, 0.8784], ["H", "2a", 0.2751, 0.8335, 0.2356], ["H", "2a", 0.3539, 0.8738, 0.7545], ["H", "2a", 0.4547, 0.4027, 0.1409], ["H", "2a", 0.4471, 0.7613, 0.5369], ["H", "2a", 0.4694, 0.5451, 0.6786], ["O", "2a", 0.0806, 0.2014, 0.544], ["O", "2a", 0.3627, 0.9846, 0.2133], ["O", "2a", 0.4562, 0.2153, 0.5939], ["N", "2a", 0.0484, 0.6639, 0.2472], ["N", "2a", 0.3372, 0.6009, 0.5225], ["S", "2a", 0.2611, 0.3707, 0.5713], ["Br", "2a", 0.2771, 1.0013, 0.9688]], "relaxed_in": "r²SCAN+rVV10", "before_relaxation": {"source": "a measured one from the Crystallography Open Database", "space_group": "P2_1", "cell": {"a": 6.122, "b": 4.526, "c": 23.445, "beta": 94.44}, "sites": [["C", "2a", 0.0019, 0, 0.1682], ["C", "2a", 0.0253, 0.9712, 0.7122], ["C", "2a", 0.0457, 0.2267, 0.378], ["C", "2a", 0.0761, 0.2876, 0.7915], ["C", "2a", 0.0778, 0.8232, 0.9117], ["C", "2a", 0.1126, 0.4065, 0.3358], ["C", "2a", 0.1381, 0.4293, 0.0932], ["C", "2a", 0.1448, 0.6176, 0.8743], ["C", "2a", 0.1637, 0.6062, 0.6276], ["C", "2a", 0.2192, 0.0959, 0.1723], ["C", "2a", 0.2336, 0.8466, 0.7182], ["C", "2a", 0.2829, 0.312, 0.1347], ["C", "2a", 0.3005, 0.6643, 0.6758], ["H", "2a", 0.1394, 0.1855, 0.4102], ["H", "2a", 0.1821, 0.5761, 0.0688], ["H", "2a", 0.2238, 0.2369, 0.7939], ["H", "2a", 0.242, 0.692, 0.507], ["H", "2a", 0.2529, 0.4865, 0.3394], ["H", "2a", 0.2899, 0.5551, 0.8772], ["H", "2a", 0.3128, 0.8499, 0.2292], ["H", "2a", 0.3269, 0.8861, 0.7505], ["H", "2a", 0.4271, 0.3782, 0.1377], ["H", "2a", 0.438, 0.753, 0.54], ["H", "2a", 0.4392, 0.5796, 0.6798], ["O", "2a", 0.0854, 0.2313, 0.5437], ["O", "2a", 0.3682, 0.985, 0.212], ["O", "2a", 0.454, 0.249, 0.5942], ["N", "2a", 0.0538, 0.6696, 0.2472], ["N", "2a", 0.3361, 0.6267, 0.523], ["S", "2a", 0.2618, 0.4009, 0.5712], ["Br", "2a", 0.2786, 0.9888, 0.9687]]}}, "measured": ["Measured at 100 K: a = 6.122 Å, b = 4.526 Å, c = 23.445 Å and β = 94.44° (Chohan et al., Acta Crystallographica E, 2009; COD 2223395). The relaxed volume is 2.5% smaller. In the measured cell, the relaxed fractional coordinates put every atom but H within 0.11 Å of its measured place, and every H within 0.29 Å. A measured place of H is often rough, above all where it was found with X-rays, which hardly see H and put it too near the atom that it is bonded to."], "notes_on_the_results": {"notes": ["DFT reaches this structure both by itself and after a learned potential has taken the relaxation's first steps. No distortion of lower symmetry was looked for, except any that an order of spins or orbitals brings, so the crystal may be unstable against one.", "The strongest bonds, judged by their lengths, form separate C₁₃H₁₁O₃N₂SBr groups, and the shortest contact between those is H–O at 1.95 Å. Between atoms other than H it is O–N at 2.92 Å.", "No moments survive from a start with parallel spins.", "The band gap is direct, at the zone-boundary point k = (0.5, 0.5, −0.5). Here k is in the reciprocal axes of the conventional cell."]}, "run_times": {"relaxation_and_ground_state": ["The learned potential PET-MAD, first guess at the structure, which DFT may not use (62 atoms): 46 s on 4 vCPUs (Intel Xeon).", "r²SCAN+rVV10 single point, 2 runs (62 atoms, 18 k-points, spin-polarised): 20 to 22 s each on 16 vCPUs (AMD EPYC).", "r²SCAN+rVV10 relaxation, 3 runs (62 atoms): from 24 s (60 k-points, 2 steps) to 66 s (18 k-points, 15 steps) on 16 vCPUs (AMD EPYC), summing to 2.1 min.", "r²SCAN+rVV10 single point with band energies, 2 runs (62 atoms, 18 k-points): 16 s (bands at 13 k-points) and 28 s (bands at 52 k-points) on 16 vCPUs (AMD EPYC).", "Together these used 60 vCPU-minutes."]}}